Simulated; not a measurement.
{"formula": "BaGe2F6", "space_group": "C2/c", "property": "Seebeck coefficient against doping and temperature", "of": {"carriers": "holes"}, "method": {"name": "Boltzmann equation at a constant relaxation time, on r²SCAN's bands with spin–orbit coupling", "program": "The DFT code and BoltzTraP2 26.3.1", "known_error": "In our only tests with gaps over 1 eV in r²SCAN, on three oxides and TiCoSb, whose gaps reach 2.2 eV, it fell short of all 14 measured coefficients, typically by a third."}, "notes": ["BoltzTraP2 interpolated the bands from 232 k-points that symmetry leaves distinct, and misses further points near the edges by about 1 meV.", "Each mass is that of one parabolic band with as many holes and the same conductivity or Seebeck coefficient.", "The values without an axis are for grains of all orientations side by side. In so low a symmetry the axes are the conductivity's principal ones, which are found anew at each doping and temperature.", "While one sign of carrier conducts, the coefficient depends on how the relaxation time changes with energy, and not on its length. The second set of values has scattering in proportion to the density of states, which in doped crystals missed measurements by more, nearly always falling short, and sometimes had the wrong sign.", "The highest power factor is sought among the dopings of 10¹⁷ to 10²¹ per cm³ that give the coefficient the carriers' own sign, and leave the Fermi level within 0.5 eV of the gap.", "Doping only moves the Fermi level in the static crystal's bands, which is crude at 10²¹ per cm³. Phonon drag and polarons are left out, and whether the crystal can be so doped or so heated isn't calculated.", "The remaining notes are on the crystal's structure and ground state.", "The gap of a halide in r²SCAN is typically 25 to 35% too narrow, by our tests."], "values": {"net_doping_per_cm3": [1e+18, 1e+19, 1e+20, 1e+21], "seebeck_coefficient_microvolt_per_K": {"300 K": [622, 424, 231, 72], "600 K": [708, 509, 313, 129], "900 K": [752, 554, 356, 164]}, "seebeck_coefficient_with_scattering_by_density_of_states_microvolt_per_K": {"300 K": [561, 364, 173, 16], "600 K": [649, 450, 254, 74], "900 K": [703, 505, 308, 122]}, "seebeck_coefficient_by_axis_microvolt_per_K": {"best conducting": {"300 K": [620, 422, 229, 69], "600 K": [708, 509, 313, 132], "900 K": [754, 556, 358, 167]}, "second": {"300 K": [625, 428, 235, 73], "600 K": [704, 505, 308, 118], "900 K": [741, 543, 345, 148]}, "third": {"300 K": [624, 426, 234, 80], "600 K": [721, 523, 327, 148], "900 K": [774, 575, 378, 190]}}, "conductivity_over_relaxation_time_1e18_per_ohm_m_s": {"300 K": [0.011, 0.11, 1.1, 7.8], "600 K": [0.0077, 0.077, 0.75, 5.9], "900 K": [0.0056, 0.056, 0.55, 4.6]}, "conductivity_over_relaxation_time_by_axis_1e18_per_ohm_m_s": {"best conducting": {"300 K": [0.021, 0.21, 2.0, 14], "600 K": [0.014, 0.14, 1.3, 11], "900 K": [0.01, 0.1, 0.99, 8.4]}, "second": {"300 K": [0.01, 0.1, 1.0, 7.6], "600 K": [0.0072, 0.072, 0.7, 5.4], "900 K": [0.005, 0.05, 0.49, 4.0]}, "third": {"300 K": [0.003, 0.029, 0.28, 2.0], "600 K": [0.0021, 0.021, 0.21, 1.7], "900 K": [0.0017, 0.017, 0.17, 1.5]}}, "fermi_level_below_the_valence_band_top_eV": {"300 K": [-0.12, -0.06, 0.0, 0.1], "600 K": [-0.32, -0.2, -0.07, 0.07], "900 K": [-0.53, -0.35, -0.17, 0.03]}, "conductivity_mass_in_electron_masses": {"300 K": [2.5, 2.5, 2.6, 3.6], "600 K": [3.6, 3.7, 3.8, 4.8], "900 K": [5.0, 5.1, 5.2, 6.1]}, "seebeck_mass_in_electron_masses": {"300 K": [2.7, 2.7, 2.7, 2.5], "600 K": [2.6, 2.6, 2.6, 2.5], "900 K": [2.5, 2.5, 2.5, 2.3]}, "highest_power_factor_over_relaxation_time_1e10_W_per_m_K2_s": {"300 K": 6.7, "600 K": 11, "900 K": 13}, "doping_at_that_power_factor_per_cm3": {"300 K": 2e+20, "600 K": 5e+20, "900 K": 7e+20}, "seebeck_coefficient_at_that_power_factor_microvolt_per_K": {"300 K": 163, "600 K": 181, "900 K": 189}, "gap_of_these_bands_eV": 4.99}, "structure": {"cell": {"a": 11.579, "b": 8.097, "c": 8.505, "beta": 126.75}, "sites": [["Ba", "4e", 0, 0.1492, 0.25], ["Ge", "8f", 0.1665, 0.3982, 0.7481], ["F", "8f", 0.1075, 0.3884, 0.1582], ["F", "8f", 0.141, 0.031, 0.0837], ["F", "8f", 0.1976, 0.3661, 0.5592]], "relaxed_in": "r²SCAN", "starting_structure": "a calculated one from the Alexandria database"}, "ground_state": {"method": "r²SCAN", "program": "dft", "energy_above_hull_meV_per_atom": 60, "magnetic_order": "none"}, "notes_on_the_results": {"notes": ["The bands have a gap of 4.99 eV, against a gap of 5.00 eV without spin–orbit coupling.", "Within 0.3 eV of their top, the valence bands have maxima at Γ (one valley) and at the zone-boundary point k = (0, 0, 0.5) (one valley, 0.19 eV lower). Here k is in the reciprocal axes of the conventional cell. Valleys with a barrier of under 15 meV between them count as one."]}, "run_times": {"this_property": ["r²SCAN+SOC single point with band energies, 3 runs (18 atoms, 32 k-points): from 25 s (bands at 19 k-points) to 2.3 min (bands at 216 k-points) on 16 vCPUs (Intel Xeon), summing to 3.8 min.", "BoltzTraP2, band interpolation and Boltzmann transport (18 atoms, 10 bands, 232 irreducible k-points): 4 s on 4 vCPUs (AMD EPYC).", "BoltzTraP2, band interpolation and search for valleys (18 atoms, 10 bands, 232 irreducible k-points): 3 s on 4 vCPUs (AMD EPYC).", "Together these used 61 vCPU-minutes."]}}